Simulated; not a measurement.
{"formula": "VMo4Ir5", "space_group": "P4/mmm", "property": "relaxed structure and formation energy", "method": {"name": "r²SCAN", "program": "dft", "known_error": "On alloys and other crystals with few anions or none in our tests, it missed measured formation enthalpies by 0.05 eV per atom and volumes by 1.5% on average. Its competing phases and elements may have used any of our builds. Put on one zero, their energies agreed within 0.13 meV per atom in nine of ten, but about one magnetic run in fifty ended in another state."}, "notes": ["A learned potential took the relaxation's first steps, and DFT finished it. No distortion of lower symmetry was looked for, except any that an order of spins or orbitals brings, so the crystal may be unstable against one.", "The values with spin–orbit coupling rest on a further run, with no atom moved. All the others leave it out.", "The hull is built from a list of measured and predicted phases of these elements, in the same method. Most of those were relaxed by a learned potential and then loosely by DFT, which in a few left the potential's cell as it was.", "In our tests the cohesive energies of 22 transition metals missed by 0.4 eV per atom on average, and a compound carries its elements' errors in proportion.", "The states at the Fermi level are averaged over about 0.1 eV.", "A label such as Mo1 counts that element's sites, in the structure's order.", "The formation energy is relative to bcc V, bcc Mo and fcc Ir.", "Our list of phases has no other structure of this formula, so none was compared."], "caution": "Some of these results are doubtful; see the notes after them.", "structure": {"cell": {"a": 2.748, "c": 19.237}, "sites": [["V", "1a", 0, 0, 0], ["Mo", "2g", 0, 0, 0.1959], ["Mo", "2g", 0, 0, 0.3987], ["Ir", "1d", 0.5, 0.5, 0.5], ["Ir", "2h", 0.5, 0.5, 0.0948], ["Ir", "2h", 0.5, 0.5, 0.2973]], "relaxed_in": "r²SCAN", "before_relaxation": {"source": "a calculated one from the Alexandria database", "space_group": "P4/mmm", "cell": {"a": 2.759, "c": 19.48}, "sites": [["V", "1a", 0, 0, 0], ["Mo", "2g", 0, 0, 0.1959], ["Mo", "2g", 0, 0, 0.3989], ["Ir", "1d", 0.5, 0.5, 0.5], ["Ir", "2h", 0.5, 0.5, 0.095], ["Ir", "2h", 0.5, 0.5, 0.2976]]}}, "values": {"formation_energy_eV_per_atom": -0.363, "energy_above_hull_meV_per_atom": 30, "cohesive_energy_eV_per_atom": 6.64, "band_gap_eV": 0.0, "states_at_fermi_level_per_eV_per_atom": 0.59, "unenhanced_sommerfeld_coefficient_mJ_per_K2_per_mol_of_atoms": 1.4, "density_g_per_cm3": 15.96, "volume_Å3_per_atom": 14.53, "magnetic_order": "none", "kind_of_order_is_decided_in_this_method": false, "list_of_orders": [{"order": "no moments", "energy_meV_per_magnetic_atom": 0}, {"order": "spins opposed in all of the V–V pairs at 19.23 Å (0.7 μB on V)", "energy_meV_per_magnetic_atom": 0.3}, {"order": "parallel spins (0.7 μB on V)", "energy_meV_per_magnetic_atom": 3.1}], "formation_energy_with_spin_orbit_eV_per_atom": -0.364, "band_gap_with_spin_orbit_eV": 0.0, "states_at_fermi_level_with_spin_orbit_per_eV_per_atom": 0.61, "dimensions_of_bonding": 3, "is_polar": false, "nearest_neighbours_Å": {"V–Ir": 2.66, "Ir–Ir": 2.75, "Mo–Mo": 2.75}, "neighbours": {"V": "8 Ir at 2.66 Å and 4 V at 2.75 Å [cuboctahedron]", "Mo1": "4 Mo at 2.75 Å and 8 Ir at 2.75 Å [cuboctahedron]", "Mo2": "4 Mo at 2.75 Å and 8 Ir at 2.75 Å [cuboctahedron]", "Ir1": "4 Ir at 2.75 Å and 8 Mo at 2.75 Å [cuboctahedron]", "Ir2": "4 V at 2.66 Å, 4 Ir at 2.75 Å and 4 Mo at 2.75 Å [cuboctahedron]", "Ir3": "4 Ir at 2.75 Å and 8 Mo at 2.75 Å [cuboctahedron]"}, "shortest_distances_of_other_pairs_Å": {"V–Mo": 3.77}, "lowest_mixture_of_other_formulas": [{"formula": "MoIr", "space_group": "Pmma", "share_of_atoms": 0.8, "formation_energy_eV_per_atom": -0.34, "structure_is_from": "the Materials Project"}, {"formula": "VIr", "space_group": "Cmmm", "share_of_atoms": 0.2, "formation_energy_eV_per_atom": -0.605, "structure_is_from": "the Materials Project"}], "energy_above_that_mixture_meV_per_atom": 30}, "notes_on_the_results": {"notes": ["The magnetic order is undecided, since the lowest states are too close to rank with confidence. One of them has a net moment of 0.7 μB per formula unit, and the values are for another.", "This is the lowest state found from nine collinear starts. The list's distances and energies, per V, are from rougher runs with fewer k-points, on the structure relaxed from parallel spins."]}, "run_times": {"relaxation_and_ground_state": ["The learned potential PET-OMat, first guess at the structure, which DFT may not use (10 atoms): 7 s on 4 vCPUs (AMD EPYC).", "r²SCAN single point, 9 runs (10 atoms): from 11 s (72 k-points, spin-polarised) to 25 s (676 k-points) on 4 vCPUs (AMD EPYC), summing to 2.6 min.", "r²SCAN single point, 10 runs (spin-polarised): from 14 s (20 atoms, 144 k-points, light settings) to 70 s (40 atoms, 98 k-points, light settings) on 16 vCPUs (AMD EPYC), summing to 4.5 min.", "r²SCAN relaxation (10 atoms, 256 k-points, 5 steps): 24 s on 4 vCPUs (AMD EPYC).", "r²SCAN relaxation, 8 runs: from 11 s (10 atoms, 256 k-points, spin-polarised, 3 steps) to 46 s (20 atoms, 196 k-points, spin-polarised, 5 steps) on 16 vCPUs (AMD EPYC), summing to 2.8 min.", "r²SCAN single point with band energies (10 atoms, 288 k-points, bands at 177 k-points): 12 s on 16 vCPUs (AMD EPYC).", "r²SCAN single point with density of states (10 atoms, 162 k-points, 1,296-point k-mesh for the density of states): 25 s on 4 vCPUs (AMD EPYC).", "r²SCAN+SOC single point with density of states (10 atoms, 162 k-points, 1,296-point k-mesh for the density of states): 24 s on 16 vCPUs (AMD EPYC).", "Together these used 2.3 vCPU-hours."]}}